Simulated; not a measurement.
{"formula": "HfPdAgAl", "space_group": "F-43m", "property": "plasma frequency and Fermi velocity", "method": {"name": "r²SCAN", "program": "The DFT code and BoltzTraP2 26.3.1", "known_error": "In our tests on 28 metals, its plasma frequencies missed the measured ones by 13% in the median and were mostly too high, most of all in the magnets Fe and FeSn, at 1.7 and 2.6 times the measured."}, "notes": ["BoltzTraP2 interpolated the bands from 104 irreducible k-points. The sums over the Fermi surface are at 300 K, without spin–orbit coupling. The plasma frequency is Drude's, unscreened. All electrons are taken to have one mean free path λ, which isn't calculated. Correlations that make electrons heavier are left out."], "structure": {"cell": {"a": 6.466}, "sites": [["Hf", "4a", 0, 0, 0], ["Pd", "4c", 0.25, 0.25, 0.25], ["Ag", "4d", 0.75, 0.75, 0.75], ["Al", "4b", 0.5, 0.5, 0.5]], "relaxed_in": "r²SCAN", "starting_structure": "a calculated one from the Alexandria database"}, "values": {"plasma_frequency_eV": 4.32, "rms_fermi_velocity_1e5_m_per_s": 5.91, "resistivity_times_mean_free_path_1e-16_ohm_m2": 15.8}, "ground_state": {"method": "r²SCAN", "program": "dft", "energy_above_hull_meV_per_atom": 102, "magnetic_order": "none"}, "notes_on_the_results": {"notes": ["On their own k-mesh, these sums have 0.35 states per eV and atom at the Fermi level."]}, "run_times": {"this_property": ["r²SCAN single point with band energies, 3 runs (4 atoms, 9×9×9 k-mesh): from 6 s (bands at 47 k-points) to 22 s (bands at 320 k-points) on 4 vCPUs (AMD EPYC), summing to 39 s.", "BoltzTraP2, band interpolation and Boltzmann transport, 2 runs (4 atoms, 3 bands): 8 s (104 irreducible k-points) and 9 s (47 irreducible k-points) on 4 vCPUs (AMD EPYC).", "Together these used 3.7 vCPU-minutes."]}}